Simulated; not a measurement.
{"formula": "CaAgBiTe3", "space_group": "P2_1/m", "property": "refractive index and optical absorption", "method": {"name": "r²SCAN+rVV10 by independent particles, moved to HSE06's gap, without excitons, local fields, phonons or spin–orbit coupling", "program": "dft", "known_error": "In our test on PbTe, whose gap spin–orbit coupling nearly closes, this method falsely made it a solar cell of 28% efficiency."}, "notes": ["If p, d or f levels of Bi and Te form a band edge, spin–orbit coupling mixes them, which can brighten a weak or forbidden transition, though not one that parity forbids.", "The onsets share the error of HSE06's gap. In our tests on 56 compounds of Tl, Pb or Bi, HSE06 without spin–orbit coupling missed the measured gap by 0.5 eV on average, and was usually too wide.", "Coordinates of k are in the reciprocal axes of the conventional cell.", "The remaining notes are on the crystal's structure and ground state.", "The ground state's two gaps alone don't show whether spin–orbit coupling has inverted the bands.", "r²SCAN+rVV10 puts Cu's and Ag's filled d levels too high, so such a compound's gap is typically 0.6 to 1.1 eV too narrow, and can close.", "With spin–orbit coupling a gap in r²SCAN+rVV10 is usually too narrow, unless the bands are inverted, so it needn't be nearer the real one than the gap without."], "caution": "Some of these results are doubtful; see the notes after them.", "values": {"refractive_index_at_long_wavelengths": 3.58, "electronic_permittivity": 12.8, "refractive_index_at_589_nm": 4.95, "refractive_index_at_589_nm_by_polarisation": {"nearly perpendicular to the bc plane": 4.61, "along b": 5.1, "at 6° from c": 5.13}, "birefringence_at_long_wavelengths": 0.232, "birefringence_at_589_nm": 0.522, "abbe_number": null, "onset_of_direct_absorption_at_1_per_μm_eV": 1.83, "onset_above_band_gap_eV": 0.38, "onset_of_direct_absorption_at_10_per_μm_eV": 2.08, "direct_absorption_at_589_nm_per_μm": 12, "efficiency_of_an_ideal_solar_cell_0.5_μm_thick_by_direct_absorption_percent": 20.9}, "structure": {"cell": {"a": 8.813, "b": 4.363, "c": 9.788, "beta": 101.76}, "sites": [["Ag", "2e", 0.076, 0.25, 0.0784], ["Ca", "2e", 0.1798, 0.25, 0.7581], ["Bi", "2e", 0.6705, 0.25, 0.6613], ["Te", "2e", 0.0892, 0.25, 0.3765], ["Te", "2e", 0.5862, 0.25, 0.3394], ["Te", "2e", 0.7392, 0.25, 0.9926]], "relaxed_in": "r²SCAN+rVV10", "starting_structure": "a calculated one from the Alexandria database"}, "ground_state": {"method": "r²SCAN+rVV10", "program": "dft", "energy_above_hull_meV_per_atom": 64, "magnetic_order": "none"}, "notes_on_the_results": {"notes": ["Spin–orbit coupling takes much of HSE06's gap, so this spectrum, which lacks it, may be far from the real one.", "Every transition is moved up by 0.29 eV, which makes the least direct gap 1.56 eV, as in HSE06. The band gap in HSE06 is 1.45 eV, and without phonons nothing is absorbed between the two.", "The transition across r²SCAN+rVV10's least direct gap, at a point near k = (0.53, 0, −0.29), is weak: its Kane energy 2|p|²/m is 0.04 eV, as a mean over polarisations. The first transition at that point whose mean Kane energy is 1 eV or more lies 0.25 eV higher.", "The polarisations' onsets lie close together: their spread, from where one reaches 1 per μm to where all do, is 0.06 eV.", "Up to 9 eV, the mean ε₂, smoothed by 0.1 eV, has a peak of 26 at 3.0 eV.", "Light of 589 nm lies above the direct gap, so the index there is the real part of a complex one, which we haven't tested and which can change fast with the wavelength. The mean index rises by 0.6364 from 656 to 486 nm, for an Abbe number of 6.2, which doesn't count, since the crystal absorbs at or near those wavelengths.", "Sunlight (AM1.5G) offers 30.8 mA/cm² above the band gap of 1.45 eV, of which a film 500 nm thick on a mirror, with no reflection at its front, absorbs 19.9 by direct transitions. With only the radiative loss of a perfect absorber with that gap, a film's efficiency would be 20.9%.", "Spin–orbit coupling, which is left out, narrows the least direct gap by 0.93 eV, and may move the onsets by as much. A solar cell's efficiency could be far from this one."]}, "run_times": {"this_property": ["HSE06 single point with band energies (12 atoms, 48 k-points, bands at 6 k-points): 41 s on 16 vCPUs (AMD EPYC).", "r²SCAN+rVV10 single point with independent-particle optics (12 atoms, 48 k-points, 167 bands, k·p interpolation between the k-points): 2.0 min on 4 vCPUs (AMD EPYC).", "r²SCAN+rVV10 single point with independent-particle optics (12 atoms, 48 k-points, 1 k-point for the optics, 30 empty bands): 45 s on 4 vCPUs (AMD EPYC).", "Together these used 22 vCPU-minutes."]}}